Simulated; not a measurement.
{"material": "amorphous SiO₂/largely crystalline HfO₂ with an oxide layer of 50% B and 50% Ba, at 10.9×10¹⁴ cations/cm²", "family": "thinner and thicker dipole layers between amorphous silica and largely crystalline hafnia", "design": {"dopant": "B", "codopant": "Ba", "share": 50, "cations": 12}, "added_cations_1e14_per_cm2": {"B": 5.44, "Ba": 5.44}, "method": "Learned potentials made this structure. NEP89 quenched the two films, and PET-MAD relaxed them, and then, with every mass set to 25 u, melted the middle of the stack at 5000 K, held it at 3200 K for 4.5 ps, cooled it to 1400 K in 9 ps and then to 100 K, and relaxed it. r²SCAN in our DFT code at 500 eV (PAW, Γ point, dipole correction) then relaxed it for up to 12 steps, towards 0.12 eV/Å. Atoms tagged 0 stayed where the potentials put them, and those tagged 2 moved as one body. The undoped stacks' and crystalline oxides' values were calculated beforehand in our DFT code, with the same PAW files. A threshold shift is the vacuum step of a blank, which is the same stack with a layer of HfO₂, less this stack's. The blank's layer has as many cations as this one. What HSE06 adds to the blank is taken from a blank with eight. No cell was tested for whether bonds still join the silica to the hafnia.", "check_against_measurements": {"summary": "At these doses this method failed its check, on La, Al and Y. With 4 cations their shifts from the blank were 0.165 V off (root mean square), where predicting no shift gives 0.166, and with 12 they were 0.37 V off, against 0.29. From the stack with no layer, which wasn't the check's zero, they were 0.05 and 0.20 V off. At both doses the three came out in the measured order, and differences between them were 0.04 and 0.31 V off, against 0.26 and 0.47 for predicting none. The measured values were interpolated or scaled from other doses. The other elements, and the gap, thickness and energy, are unchecked.", "properties": {}}, "limits": "There is no silicon channel, gate metal or fixed charge, and the layer was put at the interface by hand. The potentials have no explicit long-range electrostatics. PET-MAD's energies favour large dipoles more than r²SCAN's do, so it probably exaggerates differences between layers. The slab's free faces can set its gap. The melt's height is fixed by an assumed volume for each oxide, which the added thickness mostly repeats.", "zero_of_the_shifts": "The blank only adds HfO₂ to HfO₂, which should shift nothing, yet its vacuum step lies 0.41 ± 0.05 V from that of the stack with no layer, for an unknown cause. So the zero of these shifts is unsure by about that much, and those from the blank were mostly more negative than the measured ones.", "cells": 126, "threshold_shift_V": {"mean": -1.171, "standard_error": 0.091}, "added_thickness_angstrom": {"mean": 3.901, "standard_error": 0.025}, "slab_gap_r2SCAN_plus_HSE06_opening_eV": {"mean": 4.749, "standard_error": 0.057}, "energy_per_cation_from_crystalline_oxide_eV": {"mean": -0.903, "standard_error": 0.022}, "single_cells_shifts_V": [-1.14, -0.0, 0.45, 0.08, -0.72, -0.23, -1.44, -1.76, 0.4, -0.57, -0.77, -0.79, -0.75, -0.85, -2.22, -1.46, -1.92, -0.39, -0.67, -1.19, -2.23, -2.53, 0.27, -1.25, -0.61, -0.5, -2.98, -0.27, -2.22, -0.45, -1.25, -0.48, -2.17, -2.42, -1.22, 0.42, -1.97, -1.26, -1.6, -3.45, -0.94, -2.76, -0.67, -2.11, -0.63, -1.67, -1.42, -1.12, -0.86, -0.18, -0.24, -1.93, -1.37, -1.86, -0.86, -3.34, -0.3, -2.36, -3.52, -2.2, -0.59, -0.28, -0.81, -1.07, -2.82, 0.11, -1.42, -0.31, -1.25, 0.1, -0.07, -1.7, 0.33, -2.71, -1.13, -1.84, -2.33, -2.42, 0.15, -0.04, -2.02, 1.13, -1.82, -2.13, -0.17, -0.57, -1.59, -0.62, -1.45, -3.74, -0.39, -2.72, -1.92, -1.75, -1.77, -1.9, -0.87, -1.0, -1.15, -2.48, -2.27, -1.19, -1.98, -1.39, -0.82, -0.73, -1.63, 0.19, -1.09, -0.76, -0.76, 0.76, -1.35, 0.3, 0.26, -1.94, -2.55, 1.04, -0.04, -1.01, -0.41, 0.02, -1.73, -3.85, -0.35, -0.83], "report": "Means over 126 cells, each ± its standard error. Learned potentials melted, quenched and relaxed them, and r²SCAN relaxed their middles further.\nLeft out: 2 because an atom of the melt reached an outer face.\nThreshold shift from the blank: −1.17 ± 0.09 V. Single cells scatter by 1.03 V, with quartiles of −1.91, −1.12 and −0.42 V.\nThat is a dipole of −0.29 ± 0.02 D for each added cation, counted positive where the hafnia's side is positive.\nFrom the stack with no layer, the shift would be −0.76 ± 0.09 V. At this dose that zero came nearer the measurements, on the three elements that were compared.\nFormal ionic charges on the same atoms, with no electronic screening, would give −1.72 ± 0.32 V from the blank.\nIn 4 of the cells, HSE06 at fixed atoms moves the shift by −0.01 ± 0.01 V. That isn't included.\nNo measured shift was compared for B.\nNo measured shift was compared for Ba.\nB: effective coordination number 2.9, with B–O bonds of 1.37 Å. Of its oxygens, 22% also bind Si and 49% Hf. Its depths have a standard deviation of 2.0 Å.\nBa: effective coordination number 5.6, with Ba–O bonds of 2.71 Å. Of its oxygens, 38% also bind Si and 48% Hf. Its depths have a standard deviation of 2.1 Å.\nAgainst the stack with no layer, Si–O–Si bridges change by −0.0 ± 0.2 a cell, and oxygens on just one Si by +0.3 ± 0.4. Against the blank, whose HfO₂ itself opens about two bridges, they change by +2.3 ± 0.2 and −4.5 ± 0.4.\nThickness added to the stack with no layer: +3.90 ± 0.03 Å. The melt was held 3.91 Å taller, by an assumed 35.9 Å³ for each added cation with its oxygen, so this thickness mostly repeats an input.\nGap of the whole slab: 4.75 ± 0.06 eV, against 5.10 in the blank. It is r²SCAN's mean of 3.74 eV, plus the 1.01 eV that HSE06 adds in 4 of the cells.\nIn r²SCAN the highest filled state lies 94% on O, with 17% in the two unmelted outer layers. In r²SCAN the lowest empty state lies 54% on O, 30% on Hf, 11% on Si, with 62% in the two unmelted outer layers. A state's shares are as our DFT code divides it among the atoms, and another division would give other shares.\nEnergy to take in a cation from B₂O₃ (space group 152, relaxed in r²SCAN in VASP) and BaO (space group 225, relaxed in r²SCAN in VASP): −0.90 ± 0.02 eV. It includes what the fast quench leaves in the glass.\nThe blank's layer has as many cations as this one. What HSE06 adds to the blank is taken from a blank with eight. No cell was tested for whether bonds still join the silica to the hafnia.\nr²SCAN's root mean square force on the melted atoms was 0.27 eV/Å before it relaxed them. The largest force left in a cell has a median of 0.11 eV/Å, and is at most 3.43.", "run_times": ["melt and quench of 2 cells with the learned potential PET-MAD, 64 runs (171 atoms): 2,115 to 7,243 s each on 4 vCPUs (AMD EPYC, Intel Xeon).", "r²SCAN relaxation in our DFT code, 126 runs (171 atoms): 145 to 894 s each on 16 vCPUs (AMD EPYC, Intel Xeon).", "HSE06 single point in our DFT code, 4 runs (171 atoms): 556 to 896 s each on 16 vCPUs (AMD EPYC, Intel Xeon)."]}